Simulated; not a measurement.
{"material": "amorphous In₀.₆Si₀.₄O₁.₇ on GaN", "family": "amorphous insulators on GaN and silicon carbide", "design": {"channel": "GaN", "host": "In", "guest": "Si", "share": 0.4, "nitrogen": 0}, "what": "one cell of amorphous In₀.₆Si₀.₄O₁.₇", "formula": "In26O73Si17", "method": "Quenched from the melt with the learned potential PET-MAD, which also gave the vibrations, and relaxed with its cell in r²SCAN (our DFT code). The gap with vibrations is from one snapshot, so its difference from the gap at rest is noisy. A gap is at Γ. It passes over one filled level for every 20 anions, and up to as many empty ones that are spread over fewer than ten atoms. The optical permittivity is from r²SCAN in VASP.", "check_against_measurements": {"summary": "Barriers for holes were compared with 18 photoemission values from three groups, mostly of simple oxides on GaN. A change of insulator within one group's values was 0.63 eV off, against 1.03 eV for predicting no change, but among the metal oxides alone it was hardly better than predicting no change. Barriers for electrons failed the same check (1.6 eV off, no better than no change), and oxynitrides, the interface's own dipole and the other properties are unchecked.", "properties": {"barrier for holes": {"bar": "missed, with an error in a change of 0.63 eV, where 0.5 was allowed and predicting no change gives 1.03", "least_change_taken_as_resolved": "0.65 eV"}}, "failed": {"barrier for electrons": "an error in a change of 1.63 eV, against a bar of 0.50 and 1.60 for predicting no change"}}, "known_limit": "Against 12 measured cases on GaN and SiC, ten of this method's conduction edges were within about 0.8 eV, as often high as low. MgO's was about 3 eV too low, and that of an oxide of Al and Ti 1.5 eV too high. So a change in the barrier for electrons between insulators was no better than predicting none.", "caveats": ["By our own rule, a cell is partly crystallised if its cations' strongest Bragg peak is over half a perfect crystal's. Glassy ones have 0.15 to 0.4 of it, and some lie between.", "The hybrid's gaps of these glasses can miss those of real films by about 2 eV either way. Silica's is 9.9 eV against a measured 8.9 (Afanas'ev and Stesmans, 2000), and MgO's barriers on GaN are 2.3 eV for holes and 0.1 for electrons, against a measured 1.2 and 2.8 (Supardan and colleagues, 2019)."], "quench_ps": 14.7, "partly_crystallised": false, "density_g_cm3": 4.828, "optical_permittivity_zz": 3.218, "gap_ev": {"r2scan": 2.199, "hse06": 3.235, "dielectric_dependent_pbe0": 4.548, "dielectric_dependent_pbe0_with_vibrations": 4.43}, "cations": {"In": {"anions_around": 5.308, "median_bond_angstrom": 2.165}, "Si": {"anions_around": 4.0, "median_bond_angstrom": 1.623}}, "largest_force_left_ev_angstrom": 0.047, "structure_from_learned_potential": {"lattice_angstrom": [[11.722, 0.0, 0.0], [0.0, 11.722, 0.0], [0.0, 0.0, 11.722]], "sites_fractional": [["O", 0.3492, 0.4842, 0.1046], ["O", 0.3919, 0.1706, 0.7332], ["O", 0.4093, 0.1133, 0.4787], ["O", 0.922, 0.6712, 0.002], ["O", 0.854, 0.0671, 0.3945], ["O", 0.8813, 0.0535, 0.6232], ["O", 0.7891, 0.5383, 0.8297], ["Si", 0.8039, 0.6083, 0.5025], ["O", 0.4772, 0.5259, 0.4908], ["O", 0.7643, 0.834, 0.1857], ["O", 0.2332, 0.4239, 0.934], ["O", 0.7679, 0.5505, 0.3769], ["O", 0.336, 0.8567, 0.8598], ["O", 0.4068, 0.8885, 0.0756], ["In", 0.0487, 0.2912, 0.4046], ["O", 0.2016, 0.6885, 0.9235], ["Si", 0.6091, 0.6986, 0.6505], ["In", 0.3846, 0.5544, 0.6352], ["O", 0.6088, 0.5102, 0.2358], ["O", 0.5285, 0.7261, 0.2138], ["O", 0.311, 0.6834, 0.729], ["Si", 0.2565, 0.1504, 0.7437], ["Si", 0.2618, 0.1638, 0.1656], ["In", 0.0218, 0.7751, 0.3936], ["Si", 0.4234, 0.1979, 0.3684], ["O", 0.6338, 0.3797, 0.4265], ["In", 0.6735, 0.4298, 0.6983], ["O", 0.0366, 0.8847, 0.2462], ["O", 0.8804, 0.8312, 0.8254], ["In", 0.475, 0.8917, 0.2747], ["In", 0.77, 0.7082, 0.8868], ["In", 0.6928, 0.454, 0.9724], ["O", 0.9112, 0.6899, 0.4916], ["O", 0.145, 0.8757, 0.7494], ["Si", 0.8437, 0.1355, 0.519], ["O", 0.5893, 0.3881, 0.8468], ["In", 0.7083, 0.6647, 0.2078], ["O", 0.0588, 0.5163, 0.11], ["O", 0.4156, 0.3252, 0.419], ["O", 0.5132, 0.0529, 0.9373], ["Si", 0.8958, 0.9504, 0.8849], ["O", 0.9147, 0.2533, 0.5112], ["In", 0.5452, 0.1487, 0.6068], ["O", 0.1028, 0.1125, 0.4091], ["O", 0.5388, 0.3343, 0.6107], ["In", 0.2269, 0.8748, 0.1517], ["O", 0.6513, 0.8574, 0.964], ["O", 0.1487, 0.0813, 0.1497], ["O", 0.9517, 0.217, 0.9713], ["Si", 0.4627, 0.0163, 0.0593], ["In", 0.0775, 0.0987, 0.98], ["In", 0.7094, 0.1648, 0.322], ["In", 0.2172, 0.7758, 0.6107], ["O", 0.7629, 0.3347, 0.2667], ["O", 0.2958, 0.5094, 0.3364], ["O", 0.1955, 0.0919, 0.6335], ["O", 0.6338, 0.1448, 0.7669], ["Si", 0.2039, 0.3992, 0.7972], ["O", 0.6672, 0.629, 0.0261], ["O", 0.6967, 0.6856, 0.5445], ["In", 0.9887, 0.0686, 0.2744], ["In", 0.7289, 0.9781, 0.0827], ["O", 0.4302, 0.6573, 0.9196], ["O", 0.3615, 0.0999, 0.0964], ["O", 0.2373, 0.6173, 0.5305], ["O", 0.9937, 0.2452, 0.2412], ["In", 0.2463, 0.0228, 0.4559], ["In", 0.9255, 0.4589, 0.7344], ["O", 0.2326, 0.2837, 0.1049], ["O", 0.8934, 0.6423, 0.2117], ["O", 0.7029, 0.1573, 0.5108], ["O", 0.5406, 0.903, 0.432], ["O", 0.7244, 0.2785, 0.0046], ["Si", 0.2135, 0.9202, 0.8627], ["O", 0.1139, 0.4421, 0.4504], ["In", 0.5078, 0.2314, 0.8632], ["O", 0.1523, 0.9172, 0.9886], ["Si", 0.4773, 0.8856, 0.552], ["O", 0.2303, 0.0617, 0.8548], ["O", 0.5336, 0.9711, 0.6475], ["Si", 0.1897, 0.5522, 0.4119], ["O", 0.9946, 0.03, 0.8297], ["O", 0.7758, 0.0263, 0.8899], ["O", 0.4938, 0.7561, 0.599], ["Si", 0.9338, 0.5667, 0.098], ["O", 0.5379, 0.1743, 0.301], ["Si", 0.6953, 0.4414, 0.322], ["O", 0.2884, 0.7084, 0.1648], ["O", 0.425, 0.2996, 0.995], ["In", 0.7976, 0.2035, 0.8597], ["O", 0.3042, 0.9355, 0.3], ["In", 0.8675, 0.2824, 0.1197], ["O", 0.1021, 0.881, 0.517], ["O", 0.9209, 0.9499, 0.0246], ["O", 0.5642, 0.0036, 0.156], ["O", 0.6571, 0.7786, 0.7535], ["O", 0.8444, 0.4635, 0.0783], ["In", 0.5232, 0.7494, 0.0283], ["In", 0.6179, 0.9587, 0.8097], ["Si", 0.5114, 0.395, 0.4874], ["In", 0.0411, 0.9957, 0.6521], ["O", 0.5664, 0.5762, 0.6975], ["In", 0.4153, 0.5836, 0.2434], ["O", 0.3053, 0.1825, 0.2948], ["O", 0.0899, 0.469, 0.7664], ["Si", 0.3179, 0.3697, 0.0326], ["O", 0.1218, 0.6491, 0.3413], ["O", 0.8177, 0.3211, 0.7351], ["O", 0.8185, 0.5058, 0.5952], ["Si", 0.3208, 0.715, 0.8627], ["In", 0.93, 0.8038, 0.126], ["O", 0.3379, 0.8943, 0.547], ["O", 0.314, 0.4254, 0.723], ["In", 0.2054, 0.5891, 0.0643], ["O", 0.8066, 0.1059, 0.1772], ["O", 0.183, 0.2596, 0.7887]]}, "structure_after_r2scan": {"lattice_angstrom": [[11.546, -0.204, -0.052], [-0.204, 11.544, -0.326], [-0.052, -0.326, 11.961]], "sites_fractional": [["O", 0.3391, 0.5221, 0.0962], ["O", 0.3873, 0.17, 0.7392], ["O", 0.389, 0.13, 0.4871], ["O", 0.9818, 0.6403, 0.0238], ["O", 0.8378, 0.0501, 0.3911], ["O", 0.8716, 0.0448, 0.6155], ["O", 0.7902, 0.543, 0.8551], ["Si", 0.8468, 0.6027, 0.5178], ["O", 0.4735, 0.5168, 0.5037], ["O", 0.7692, 0.827, 0.1549], ["O", 0.2225, 0.4211, 0.9411], ["O", 0.8455, 0.5211, 0.4005], ["O", 0.3284, 0.8702, 0.851], ["O", 0.3794, 0.8989, 0.0636], ["In", 0.0411, 0.2794, 0.4018], ["O", 0.2048, 0.6825, 0.8903], ["Si", 0.6336, 0.7015, 0.6285], ["In", 0.39, 0.5519, 0.6446], ["O", 0.6564, 0.5257, 0.2722], ["O", 0.4987, 0.7375, 0.2148], ["O", 0.3316, 0.7065, 0.7074], ["Si", 0.2488, 0.1478, 0.7418], ["Si", 0.2709, 0.18, 0.1648], ["In", 0.019, 0.7577, 0.3629], ["Si", 0.4219, 0.1878, 0.3703], ["O", 0.6695, 0.415, 0.4639], ["In", 0.684, 0.4286, 0.7015], ["O", 0.0313, 0.8838, 0.2299], ["O", 0.8683, 0.805, 0.8962], ["In", 0.4749, 0.9203, 0.2805], ["In", 0.712, 0.7029, 0.8739], ["In", 0.6951, 0.4519, 0.983], ["O", 0.9534, 0.6945, 0.5085], ["O", 0.1348, 0.8651, 0.7345], ["Si", 0.8336, 0.1242, 0.5154], ["O", 0.5961, 0.3898, 0.8448], ["In", 0.6991, 0.6724, 0.2022], ["O", 0.0775, 0.502, 0.1499], ["O", 0.4776, 0.3156, 0.3904], ["O", 0.5048, 0.0581, 0.934], ["Si", 0.8874, 0.9429, 0.8955], ["O", 0.9075, 0.244, 0.5073], ["In", 0.5362, 0.1465, 0.6116], ["O", 0.096, 0.1057, 0.3989], ["O", 0.5419, 0.3316, 0.6094], ["In", 0.2107, 0.9014, 0.1442], ["O", 0.6192, 0.847, 0.95], ["O", 0.1615, 0.0879, 0.1344], ["O", 0.9461, 0.2183, 0.9706], ["Si", 0.455, 0.0192, 0.0522], ["In", 0.0705, 0.0991, 0.9773], ["In", 0.6986, 0.153, 0.3257], ["In", 0.2064, 0.764, 0.5908], ["O", 0.7564, 0.3217, 0.2829], ["O", 0.3043, 0.4998, 0.3449], ["O", 0.1881, 0.0833, 0.6314], ["O", 0.6314, 0.1435, 0.7691], ["Si", 0.2084, 0.4013, 0.8029], ["O", 0.647, 0.6242, 0.0324], ["O", 0.7264, 0.6757, 0.53], ["In", 0.9706, 0.0562, 0.2704], ["In", 0.722, 0.972, 0.0695], ["O", 0.4379, 0.6725, 0.8941], ["O", 0.3809, 0.1241, 0.1027], ["O", 0.2323, 0.5902, 0.5475], ["O", 0.989, 0.2318, 0.2366], ["In", 0.2345, 0.0122, 0.4554], ["In", 0.9318, 0.4737, 0.7677], ["O", 0.2445, 0.3024, 0.1153], ["O", 0.9089, 0.6597, 0.225], ["O", 0.6921, 0.151, 0.5111], ["O", 0.5476, 0.908, 0.432], ["O", 0.7183, 0.2748, 0.0054], ["Si", 0.1984, 0.9174, 0.851], ["O", 0.0974, 0.4413, 0.4331], ["In", 0.5052, 0.2367, 0.8714], ["O", 0.1342, 0.9131, 0.9721], ["Si", 0.4788, 0.8753, 0.5421], ["O", 0.2138, 0.0635, 0.8486], ["O", 0.5179, 0.9674, 0.6464], ["Si", 0.1955, 0.5404, 0.4201], ["O", 0.9792, 0.0097, 0.8205], ["O", 0.7656, 0.0144, 0.8915], ["O", 0.5163, 0.7473, 0.5744], ["Si", 0.9546, 0.5571, 0.1322], ["O", 0.5219, 0.1121, 0.311], ["Si", 0.7337, 0.4463, 0.3486], ["O", 0.2332, 0.7259, 0.1425], ["O", 0.4323, 0.3316, 0.998], ["In", 0.7948, 0.2006, 0.8579], ["O", 0.2989, 0.9425, 0.297], ["In", 0.8581, 0.2751, 0.1263], ["O", 0.1008, 0.88, 0.501], ["O", 0.9238, 0.9738, 0.0305], ["O", 0.5608, 0.9899, 0.1377], ["O", 0.6795, 0.7982, 0.7276], ["O", 0.8481, 0.4634, 0.1029], ["In", 0.4937, 0.7465, 0.0402], ["In", 0.5997, 0.9579, 0.8052], ["Si", 0.5338, 0.397, 0.4911], ["In", 0.0297, 0.9813, 0.6427], ["O", 0.5964, 0.588, 0.6975], ["In", 0.334, 0.6305, 0.2451], ["O", 0.3037, 0.1949, 0.2965], ["O", 0.1008, 0.4765, 0.7703], ["Si", 0.3195, 0.3922, 0.0399], ["O", 0.1648, 0.6634, 0.3619], ["O", 0.8269, 0.3253, 0.7466], ["O", 0.8452, 0.5255, 0.6273], ["Si", 0.3254, 0.7262, 0.8413], ["In", 0.936, 0.8007, 0.088], ["O", 0.3384, 0.8745, 0.5261], ["O", 0.3278, 0.4321, 0.7455], ["In", 0.1706, 0.5931, 0.0275], ["O", 0.7908, 0.102, 0.1788], ["O", 0.1787, 0.2621, 0.7811]]}, "run_times": ["r²SCAN and HSE06 on the channel's crystal in our DFT code (4 atoms): 11 s on 16 vCPUs (Intel Xeon).", "melt, quench and vibrations of the glass with PET-MAD, 6 runs (116 atoms): 1,939 to 2,180 s each on 4 vCPUs (AMD EPYC).", "r²SCAN relaxation of the glass in our DFT code, 6 runs (116 atoms): 152 to 757 s each on 16 vCPUs (AMD EPYC, Intel Xeon).", "levels of the glass in our DFT code, once with HSE06 and twice with dielectric-dependent PBE0, 6 runs (116 atoms): 244 to 493 s each on 16 vCPUs (AMD EPYC, Intel Xeon).", "melt and quench of the insulator on the channel with PET-MAD, 10 runs (304 atoms): 893 to 2,188 s each on 16 vCPUs (AMD EPYC, Intel Xeon).", "r²SCAN relaxation of the stack in our DFT code, 10 runs (394 atoms): 337 to 1,380 s each on 16 vCPUs (AMD EPYC, Intel Xeon)."]}